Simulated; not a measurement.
{"material": "amorphous SiO₂/largely crystalline HfO₂ with an oxide layer of 50% Ga and 50% Sr", "family": "dipole layers between amorphous silica and largely crystalline hafnia", "design": {"dopant": "Sr", "codopant": "Ga", "share": 50}, "added_cations_1e14_per_cm2": {"Ga": 3.63, "Sr": 3.63}, "method": "Learned potentials made this structure. NEP89 quenched the two films, and PET-MAD relaxed them, and then, with every mass set to 25 u, melted the middle of the stack at 5000 K, held it at 3200 K for 4.5 ps, cooled it to 1400 K in 9 ps and then to 100 K, and relaxed it. r²SCAN at 500 eV (PAW, Γ point, dipole correction) then relaxed it for up to 12 steps, towards 0.12 eV/Å. Atoms tagged 0 stayed where the potentials put them, and those tagged 2 moved as one body. The undoped stacks' and crystalline oxides' values were calculated beforehand in the DFT code, with the same PAW files. A threshold shift is the vacuum step of a blank, which is the same stack with a layer of HfO₂, less this stack's.", "check_against_measurements": "This method missed its check: for six elements, differences between mean shifts were 0.32 V off, where 0.25 was allowed and predicting no change gives 0.44. That supports a large change's direction, and not its size. The other quantities are unchecked. No measured shift was compared for Ga. Measured with Sr alone, in other stacks: the most negative of five caps of unknown dose (Kirsch et al., Applied Physics Letters, 2008), whose shifts were 0.25 to 0.6 V in size (Sivasubramani et al., VLSI Symposium 2007).", "limits": "There is no silicon channel, gate metal or fixed charge, and the layer was put at the interface by hand. The potentials have no explicit long-range electrostatics. PET-MAD's energies favour large dipoles more than r²SCAN's do, so it probably exaggerates differences between layers. The slab's free faces can set its gap. The melt's height is fixed by an assumed volume for each oxide, which the added thickness mostly repeats.", "note": "This is one small glass. Its step scatters from glass to glass by 0.6 to 1.2 V, depending on the layer, so only the mean of many is a prediction. A state's shares are as the DFT code divides it among the atoms, and another division would give other shares.", "zero_of_the_shifts": "The blank only adds HfO₂ to HfO₂, which should shift nothing, yet its vacuum step lies 0.26 ± 0.05 V from that of the stack with no layer, for an unknown cause. So the zero of these shifts is unsure by about that much, and those from the blank were mostly more negative than the measured ones.", "threshold_shift_of_all_cells_V": {"mean": -0.615, "standard_error": 0.08, "cells": 128, "mean_from_the_stack_with_no_layer": -0.35}, "r2SCAN": {"vacuum_step_hafnia_less_silica_eV": 0.31, "slab_gap_eV": 3.214, "highest_filled_state_shares": {"O": 0.95, "Si": 0.0, "Hf": 0.04, "Ga": 0.0, "Sr": 0.01}, "lowest_empty_state_shares": {"O": 0.6, "Si": 0.35, "Hf": 0.0, "Ga": 0.02, "Sr": 0.02}, "threshold_shift_V": -1.276, "largest_force_left_eV_per_angstrom": 0.485, "dopants": {"Ga": {"effective_coordination_number": 4.17, "oxygen_bond_angstrom": 1.884, "share_of_its_oxygens_on_Si": 0.43, "share_of_its_oxygens_on_Hf": 0.43}, "Sr": {"effective_coordination_number": 4.84, "oxygen_bond_angstrom": 2.499, "share_of_its_oxygens_on_Si": 0.56, "share_of_its_oxygens_on_Hf": 0.44}}, "Si_O_Si_bridges": 41, "oxygens_on_one_Si": 14, "O_O_bonds": 0}, "HSE06_on_that_structure": {"vacuum_step_hafnia_less_silica_eV": 0.226, "slab_gap_eV": 4.198}, "structure_from_the_learned_potentials": {"cell_angstrom": [10.5, 10.5, 29.0], "elements": "O Si Si Si O O O Si O O O O O O O Si O O Si Si O O Si O O Si O O Si O Si O Si O Si O O O Si O O O O O Si Si O O O Si O O O O Si O O Si O O O O O Si O Si O Si Si Si O O O O Hf O O O Hf Hf O Hf O Hf Hf O O Hf O O O O Hf O O O O Hf Hf O O O Hf O O Hf O O O O Hf O Hf Hf O O Hf Hf Hf O O O O O O O O O Hf O O Hf Hf Hf Hf O O O O Hf O O O O Ga O Ga Sr Sr O O O Sr Ga O O Sr Ga O O O O", "tags": "000101011001010100111011011100010111100000010000100101010111101011000101121212111112222212121112122222221121222112121211212212111121221211222111111111111111111111", "positions_angstrom": [[7.743, 0.365, 5.682], [9.655, 6.299, 8.3], [7.18, 1.645, 6.557], [9.207, 7.063, 11.439], [1.966, 5.513, 5.884], [2.704, 3.754, 9.86], [10.245, 7.582, 7.515], [1.419, 10.455, 9.931], [1.261, 2.904, 14.335], [6.762, 8.245, 5.487], [7.498, 1.3, 8.135], [8.642, 0.146, 12.261], [8.402, 5.485, 7.65], [3.757, 8.386, 11.601], [0.429, 5.288, 8.222], [7.501, 9.628, 11.788], [3.124, 0.401, 6.908], [3.268, 7.054, 7.646], [0.588, 8.248, 13.504], [2.378, 4.451, 11.34], [0.052, 7.673, 12.054], [9.973, 4.476, 5.93], [4.042, 6.792, 11.299], [3.322, 2.889, 16.673], [5.882, 6.712, 7.475], [8.56, 4.904, 13.672], [4.963, 6.169, 12.423], [7.009, 10.134, 10.278], [1.796, 0.036, 7.778], [5.55, 1.588, 6.357], [4.544, 6.226, 8.233], [8.829, 5.69, 12.22], [3.195, 3.532, 8.324], [9.285, 6.576, 9.855], [0.393, 3.036, 12.981], [9.101, 2.041, 10.408], [1.219, 7.096, 14.412], [1.057, 1.199, 8.672], [6.973, 10.341, 8.684], [4.412, 6.795, 5.348], [4.245, 4.676, 7.85], [9.366, 8.758, 5.496], [4.045, 2.17, 8.433], [3.367, 3.741, 12.368], [7.913, 9.271, 6.076], [8.308, 4.665, 6.253], [7.144, 5.593, 5.449], [2.264, 9.379, 8.824], [9.346, 3.441, 13.403], [2.872, 6.86, 6.068], [5.365, 10.351, 8.326], [4.718, 6.564, 9.801], [7.734, 9.245, 7.725], [2.562, 0.186, 11.044], [6.051, 6.814, 5.863], [10.491, 10.182, 10.569], [7.751, 3.126, 6.227], [3.049, 9.669, 12.281], [3.985, 0.213, 13.089], [9.898, 8.968, 14.318], [8.221, 9.607, 18.482], [1.903, 3.441, 7.312], [7.992, 8.11, 11.547], [0.908, 4.65, 6.79], [0.86, 4.116, 11.842], [2.369, 7.535, 19.029], [0.64, 10.018, 6.807], [0.274, 8.526, 6.316], [4.538, 0.976, 7.475], [9.707, 0.948, 11.341], [1.712, 7.989, 5.678], [6.396, 9.676, 12.944], [5.651, 9.351, 17.939], [2.15, 5.784, 21.831], [10.057, 2.366, 19.459], [10.124, 2.289, 21.624], [0.336, 1.547, 12.358], [2.151, 9.285, 21.834], [4.595, 2.223, 19.641], [4.603, 5.761, 19.565], [3.518, 3.918, 19.335], [9.782, 5.723, 19.48], [0.32, 5.314, 17.822], [3.617, 9.283, 23.231], [6.281, 0.54, 22.129], [7.396, 2.291, 21.832], [4.869, 5.789, 21.647], [6.281, 7.538, 22.13], [0.364, 0.499, 19.91], [4.912, 0.537, 23.604], [6.041, 3.416, 11.559], [7.727, 4.04, 23.648], [6.903, 0.502, 17.75], [5.97, 4.03, 20.018], [0.84, 4.028, 19.958], [7.394, 9.29, 21.834], [5.665, 2.231, 17.971], [3.617, 2.283, 23.231], [8.874, 2.288, 23.212], [10.166, 7.539, 23.579], [7.726, 0.541, 23.647], [10.122, 5.788, 21.624], [3.616, 5.783, 23.229], [4.868, 9.289, 21.648], [8.285, 5.723, 18.026], [10.121, 9.237, 19.059], [2.469, 7.533, 23.648], [5.977, 0.538, 19.985], [2.469, 4.034, 23.647], [4.912, 7.535, 23.605], [1.037, 0.534, 22.112], [8.754, 4.008, 19.76], [9.107, 9.253, 16.116], [1.037, 4.033, 22.109], [3.433, 0.668, 19.35], [2.468, 0.533, 23.652], [0.315, 6.271, 15.999], [8.874, 5.787, 23.212], [1.991, 4.139, 17.957], [0.918, 7.516, 19.796], [10.167, 4.035, 23.58], [7.02, 4.732, 13.831], [10.164, 0.538, 23.58], [4.912, 4.037, 23.606], [4.596, 3.708, 14.562], [4.87, 2.29, 21.648], [10.439, 10.316, 17.307], [10.336, 7.847, 17.143], [4.522, 9.415, 19.55], [6.009, 7.551, 19.976], [2.152, 2.282, 21.834], [7.257, 7.508, 18.281], [1.036, 7.534, 22.11], [8.873, 9.288, 23.212], [7.197, 4.042, 18.313], [7.396, 5.789, 21.833], [2.652, 8.91, 18.263], [3.554, 7.578, 20.145], [7.727, 7.538, 23.646], [6.281, 4.039, 22.13], [10.122, 9.288, 21.624], [0.706, 2.556, 17.774], [8.889, 7.552, 19.601], [8.344, 2.005, 18.349], [5.488, 0.106, 14.143], [5.825, 5.766, 18.048], [2.8, 3.702, 14.987], [4.389, 1.932, 11.117], [2.216, 0.576, 17.207], [7.043, 3.482, 16.375], [7.956, 0.42, 16.033], [7.612, 8.02, 16.394], [7.965, 3.98, 10.445], [5.304, 2.821, 16.081], [2.578, 6.049, 11.196], [1.924, 4.978, 15.995], [9.291, 2.432, 15.96], [5.404, 4.45, 12.954], [5.319, 0.915, 15.69], [9.339, 5.475, 14.963], [1.769, 9.312, 13.157], [2.813, 6.13, 18.35]]}, "structure_after_r2SCAN": {"cell_angstrom": [10.5, 10.5, 29.0], "elements": "O Si Si Si O O O Si O O O O O O O Si O O Si Si O O Si O O Si O O Si O Si O Si O Si O O O Si O O O O O Si Si O O O Si O O O O Si O O Si O O O O O Si O Si O Si Si Si O O O O Hf O O O Hf Hf O Hf O Hf Hf O O Hf O O O O Hf O O O O Hf Hf O O O Hf O O Hf O O O O Hf O Hf Hf O O Hf Hf Hf O O O O O O O O O Hf O O Hf Hf Hf Hf O O O O Hf O O O O Ga O Ga Sr Sr O O O Sr Ga O O Sr Ga O O O O", "tags": "000101011001010100111011011100010111100000010000100101010111101011000101121212111112222212121112122222221121222112121211212212111121221211222111111111111111111111", "positions_angstrom": [[7.743, 0.365, 5.682], [9.655, 6.299, 8.3], [7.18, 1.645, 6.557], [9.363, 7.106, 11.351], [1.966, 5.513, 5.884], [2.701, 3.764, 9.857], [10.245, 7.582, 7.515], [1.505, 10.498, 9.945], [1.038, 3.067, 14.188], [6.762, 8.245, 5.487], [7.498, 1.3, 8.135], [8.606, 0.271, 12.205], [8.402, 5.485, 7.65], [3.78, 8.396, 11.466], [0.429, 5.288, 8.222], [7.59, 9.626, 11.714], [3.124, 0.401, 6.908], [3.268, 7.054, 7.646], [0.802, 8.25, 13.246], [2.19, 4.515, 11.243], [0.31, 7.596, 11.811], [9.973, 4.476, 5.93], [4.006, 6.792, 11.259], [3.294, 2.662, 16.146], [5.882, 6.712, 7.475], [8.603, 5.063, 13.603], [4.829, 6.174, 12.453], [6.989, 10.159, 10.268], [1.796, 0.036, 7.778], [5.55, 1.588, 6.357], [4.544, 6.226, 8.233], [8.794, 5.838, 12.156], [3.195, 3.532, 8.324], [9.314, 6.5, 9.827], [0.233, 3.168, 12.813], [9.094, 1.98, 10.222], [1.564, 7.176, 14.136], [1.057, 1.199, 8.672], [6.973, 10.341, 8.684], [4.412, 6.795, 5.348], [4.245, 4.676, 7.85], [9.366, 8.758, 5.496], [4.045, 2.17, 8.433], [2.964, 3.764, 12.422], [7.913, 9.271, 6.076], [8.308, 4.665, 6.253], [7.144, 5.593, 5.449], [2.264, 9.379, 8.824], [9.153, 3.527, 13.17], [2.872, 6.86, 6.068], [5.365, 10.351, 8.326], [4.737, 6.532, 9.795], [7.734, 9.245, 7.725], [2.722, 0.291, 10.973], [6.051, 6.814, 5.863], [10.589, 10.198, 10.609], [7.751, 3.126, 6.227], [3.238, 9.731, 12.191], [4.293, 0.121, 13.013], [9.982, 8.827, 13.948], [8.204, 9.327, 17.887], [1.903, 3.441, 7.312], [8.273, 8.252, 11.296], [0.908, 4.65, 6.79], [0.618, 4.238, 11.602], [2.355, 7.287, 18.625], [0.64, 10.018, 6.807], [0.274, 8.526, 6.316], [4.538, 0.976, 7.475], [9.71, 0.972, 11.235], [1.712, 7.989, 5.678], [6.553, 9.354, 12.876], [5.646, 9.019, 17.48], [2.132, 5.518, 21.352], [10.065, 2.089, 18.98], [10.105, 2.023, 21.145], [0.291, 1.669, 12.227], [2.132, 9.018, 21.355], [4.53, 1.988, 19.208], [4.61, 5.515, 19.097], [3.492, 3.657, 18.85], [9.778, 5.446, 18.994], [0.368, 5.098, 17.337], [3.598, 9.017, 22.752], [6.262, 0.274, 21.65], [7.378, 2.025, 21.353], [4.85, 5.523, 21.168], [6.262, 7.272, 21.651], [0.372, 0.226, 19.41], [4.893, 0.271, 23.125], [6.155, 3.663, 11.52], [7.708, 3.774, 23.169], [6.776, 0.26, 17.367], [5.953, 3.796, 19.559], [0.818, 3.769, 19.479], [7.375, 9.024, 21.355], [5.671, 2.098, 17.608], [3.598, 2.017, 22.752], [8.855, 2.022, 22.733], [10.147, 7.272, 23.1], [7.707, 0.275, 23.168], [10.103, 5.521, 21.145], [3.597, 5.517, 22.75], [4.85, 9.023, 21.169], [8.282, 5.438, 17.569], [10.081, 8.966, 18.592], [2.45, 7.267, 23.169], [5.967, 0.264, 19.461], [2.45, 3.767, 23.168], [4.893, 7.269, 23.126], [1.018, 0.267, 21.633], [8.752, 3.711, 19.258], [9.034, 9.008, 15.695], [1.018, 3.767, 21.63], [3.44, 0.407, 18.826], [2.45, 0.267, 23.173], [0.667, 6.241, 15.672], [8.855, 5.521, 22.733], [2.016, 3.889, 17.461], [0.896, 7.263, 19.357], [10.148, 3.769, 23.101], [7.091, 5.146, 13.978], [10.145, 0.272, 23.101], [4.893, 3.771, 23.126], [4.734, 3.428, 14.126], [4.851, 2.024, 21.169], [10.311, 10.222, 16.748], [10.422, 7.739, 16.8], [4.495, 9.133, 19.078], [5.98, 7.253, 19.486], [2.133, 2.016, 21.354], [7.232, 7.201, 17.78], [1.017, 7.268, 21.63], [8.854, 9.022, 22.733], [7.197, 3.758, 17.859], [7.377, 5.523, 21.354], [2.643, 8.637, 17.813], [3.532, 7.336, 19.737], [7.708, 7.272, 23.167], [6.262, 3.773, 21.651], [10.103, 9.022, 21.145], [0.707, 2.321, 17.303], [8.868, 7.298, 19.107], [8.332, 1.664, 17.883], [5.872, -0.192, 14.21], [5.808, 5.465, 17.55], [2.846, 3.624, 14.466], [4.454, 2.122, 11.466], [2.181, 0.314, 16.702], [7.073, 3.112, 15.901], [7.659, 0.038, 15.416], [7.641, 7.665, 15.899], [8.137, 4.028, 10.419], [5.26, 2.56, 15.722], [2.535, 6.076, 11.087], [2.244, 4.95, 15.603], [9.305, 1.999, 15.56], [5.667, 4.64, 12.99], [5.222, 0.628, 15.625], [9.65, 5.585, 14.665], [1.875, 9.455, 12.993], [2.802, 5.888, 17.95]]}, "run_times": ["melt and quench of 2 cells with the learned potential PET-MAD, 64 runs (162 atoms): 2,303 to 5,479 s each on 4 vCPUs (AMD EPYC, Intel Xeon).", "r²SCAN relaxation, 128 runs (162 atoms): 106 to 926 s each on 16 vCPUs (AMD EPYC, Intel Xeon).", "HSE06 single point, 4 runs (162 atoms): 407 to 569 s each on 16 vCPUs (AMD EPYC)."]}